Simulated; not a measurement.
{"formula": "KRuF6", "space_group": "R-3m", "property": "phonon spectrum", "method": {"name": "harmonic phonons by finite displacements in r²SCAN", "program": "Our DFT code for the forces and phonopy 4.13 for the interpolation, with our own scripts for the force constants and sums", "known_error": "In our tests of r²SCAN, 11 of 136 crystals with a measured structure had an imaginary mode, and in 7 crystals whose lowest mode was at 20i to 73i cm⁻¹, VASP's lay within 9 cm⁻¹ of it."}, "notes": ["The force constants are from frozen waves at 6 distinct wavevectors, on a superlattice that is at least 13 Å across.", "The LO–TO splitting is from Born charges and ε∞ found by perturbation theory in our DFT code with PBEsol+U, on the crystal as relaxed in PBEsol+U, with a U of 3.5 eV on Ru, so the longitudinal modes and the highest frequency are less sure than the rest.", "The optical frequencies at Γ are without the shift of the longitudinal modes.", "The zone's boundary is listed only where a wave doubles the cell.", "The dispersion's lines are in the reciprocal axes of the conventional cell, and run from Γ up to the wave that doubles the primitive cell. A point with * is interpolated, which is least sure for the lowest branches, and can make a real mode imaginary. At ζ = 0 the longitudinal modes have their shift for that direction.", "A negative frequency is an imaginary one.", "Wavevectors q are in the reciprocal axes of the conventional cell. After ≡ comes the shortest equivalent one.", "The remaining notes are on the crystal's structure and ground state.", "r²SCAN can choose the wrong magnetic order, or give one to a crystal that really has none."], "caution": "Some of these results are doubtful; see the notes after them.", "values": {"has_imaginary_modes": true, "most_imaginary_frequency_cm-1": -42, "most_imaginary_at": "Γ", "highest_frequency_cm-1": 711, "optical_frequencies_at_gamma_cm-1": [-42, 82, 82, 95, 95, 111, 211, 211, 223, 256, 264, 264, 267, 267, 289, 582, 582, 636, 640, 640, 656], "highest_longitudinal_frequency_at_gamma_cm-1": 704, "frequencies_at_zone_boundary_cm-1": {"q = (1/2, 0, 1/2)": [37, 56, 59, 59, 64, 75, 95, 99, 132, 202, 209, 216, 252, 259, 267, 269, 282, 296, 580, 580, 636, 641, 654, 711], "q = (0, 1/2, 1)": [41, 41, 51, 66, 74, 89, 98, 105, 111, 189, 207, 209, 245, 262, 268, 271, 291, 297, 574, 596, 627, 652, 667, 683], "q = (0, 0, 3/2) ≡ (0, 1, 1/2)": [44, 44, 44, 78, 78, 101, 101, 112, 124, 175, 203, 203, 249, 249, 263, 285, 285, 305, 596, 596, 640, 640, 652, 657]}, "dispersion_cm-1": {"(ζ, 0, 0)": {"ζ = 0": [-42, 0, 0, 0, 82, 82, 95, 111, 129, 211, 211, 223, 256, 264, 264, 267, 275, 289, 582, 582, 636, 640, 656, 703], "ζ = 3/8*": [27, 28, 50, 55, 70, 74, 99, 110, 114, 207, 209, 212, 256, 258, 259, 277, 283, 292, 575, 586, 636, 650, 655, 696], "ζ = 3/4*": [35, 44, 48, 73, 74, 91, 97, 98, 111, 193, 207, 208, 249, 255, 263, 281, 286, 297, 576, 589, 639, 652, 669, 679], "ζ = 9/8*": [34, 37, 47, 77, 80, 94, 95, 96, 110, 193, 207, 207, 249, 254, 264, 282, 286, 298, 579, 587, 646, 652, 667, 676], "ζ = 3/2": [41, 41, 51, 66, 74, 89, 98, 105, 111, 189, 207, 209, 245, 262, 268, 271, 291, 297, 574, 596, 627, 652, 667, 683]}, "(ζ, ζ, 0)": {"ζ = 0": [-42, 0, 0, 0, 82, 82, 95, 111, 129, 211, 211, 223, 256, 264, 264, 267, 275, 289, 582, 582, 636, 640, 656, 703], "ζ = 1/6*": [14, 23, 32, 48, 70, 79, 97, 112, 119, 209, 210, 215, 255, 258, 264, 273, 282, 291, 576, 585, 638, 646, 655, 698], "ζ = 1/4*": [25, 34, 59, 60, 63, 82, 95, 108, 113, 205, 209, 211, 250, 260, 265, 273, 286, 293, 573, 588, 634, 653, 654, 694], "ζ = 1/3*": [32, 39, 56, 62, 80, 86, 92, 101, 112, 197, 208, 210, 247, 261, 266, 272, 289, 295, 573, 592, 631, 653, 660, 689], "ζ = 1/2": [41, 41, 51, 66, 74, 89, 98, 105, 111, 189, 207, 209, 245, 262, 268, 271, 291, 297, 574, 596, 627, 652, 667, 683]}, "(0, 0, ζ)": {"ζ = 0": [-42, 0, 0, 0, 82, 82, 95, 95, 150, 211, 211, 223, 256, 264, 264, 267, 267, 296, 582, 582, 640, 640, 656, 704], "ζ = 3/8*": [-8, 16, 16, 51, 76, 76, 100, 100, 137, 211, 211, 219, 256, 259, 259, 272, 272, 297, 577, 577, 652, 652, 655, 702], "ζ = 3/4": [29, 29, 63, 68, 77, 77, 97, 97, 114, 206, 209, 209, 254, 254, 260, 280, 280, 297, 577, 577, 653, 662, 662, 691], "ζ = 9/8*": [36, 36, 44, 81, 81, 95, 95, 106, 109, 187, 206, 206, 250, 250, 264, 285, 285, 300, 587, 587, 651, 652, 652, 671], "ζ = 3/2": [44, 44, 44, 78, 78, 101, 101, 112, 124, 175, 203, 203, 249, 249, 263, 285, 285, 305, 596, 596, 640, 640, 652, 657]}}, "density_of_states": {"bin_width_cm-1": 40, "percent_of_modes": [5, 18, 13, 2, 2, 10, 16, 9, 0, 0, 0, 0, 0, 0, 8, 3, 10, 3], "percent_imaginary": 0.2}, "mean_frequency_cm-1": null, "zero_point_energy_meV_per_atom": null, "vibrational_entropy_J_per_K_mol_atoms": null, "isochoric_heat_capacity_J_per_K_mol_atoms": null}, "structure": {"cell": {"a": 7.52, "c": 7.303}, "sites": [["K", "3a", 0, 0, 0], ["Ru", "3b", 0, 0, 0.5], ["F", "18h", 0.1155, 0.8845, 0.6515]], "relaxed_in": "r²SCAN", "starting_structure": "a calculated one from the Materials Project"}, "ground_state": {"method": "r²SCAN", "program": "our DFT code", "energy_above_hull_meV_per_atom": 0, "magnetic_order": "antiferromagnetic"}, "notes_on_the_results": {"notes": ["There are imaginary modes at 1 of the 6 wavevectors that were calculated. The lowest calculated mode is 42i cm⁻¹ at Γ. It has 100% of its kinetic energy on F, and moves the atoms mostly perpendicular to c. F moves furthest. So the crystal would distort at 0 K, unless zero-point motion prevents it. Heat can make such a structure stable, which harmonic phonons can't show.", "The sums over the modes don't count as values, since they need every mode to be real. With every imaginary mode, which is 0.2% of all, taken as a real one of the same size, the sums over the zone give a mean frequency of 280 cm⁻¹, a zero-point energy of 52.0 meV per atom, and at 298 K an entropy of 29.4 and a heat capacity of 20.6 J/(K·mol of atoms). The lowest gap in the spectrum runs from 150 to 175 cm⁻¹.", "The forces are those of its calculated antiferromagnetic order at 0 K.", "The remaining notes are on the crystal's structure and ground state.", "Without a U, the gap in r²SCAN of a compound with moments on an open d shell can be several times too narrow.", "The ground state leaves out spin–orbit coupling, which is strong on Ru, and can change or remove the moments, and with them the order and any gap."]}, "run_times": {"this_property": ["Our DFT code, r²SCAN single point (16 atoms, 128 k-points, spin-polarised): 21 s on 4 vCPUs (AMD EPYC).", "Our DFT code, r²SCAN single point, 37 runs (spin-polarised): from 14 s (16 atoms, 128 k-points) to 61 s (32 atoms, 4×4×4 k-mesh) on 16 vCPUs (AMD EPYC), summing to 19 min.", "Our DFT code, PBEsol+U single point, 2 runs (16 atoms, spin-polarised): 5 s (50 k-points) and 8 s (175 k-points) on 4 vCPUs.", "Our DFT code, PBEsol+U relaxation (16 atoms, 50 k-points, spin-polarised, 5 steps): 15 s on 4 vCPUs (Intel Xeon Platinum 8488C).", "Our DFT code, PBEsol+U single point with band energies, 2 runs (16 atoms, 175 k-points, spin-polarised): 14 s (bands at 37 k-points) and 31 s (bands at 31 k-points) on 4 vCPUs (Intel Xeon).", "Our DFT code, PBEsol+U DFPT permittivity and Born charges with their ground state (16 atoms, 4×4×4 k-mesh, 4×4×4 k-mesh for the field's response in a reduced basis, spin-polarised): 5.0 min on 4 vCPUs (Intel Xeon Platinum 8375C).", "phonopy, phonon spectrum and thermal properties from given force constants (8 atoms): 2 s on 4 vCPUs (AMD EPYC).", "phonopy, phonon density of states from given force constants (8 atoms): 2 s on 4 vCPUs (AMD EPYC).", "phonopy, phonon dispersion from given force constants (8 atoms): 1 s on 4 vCPUs (AMD EPYC).", "Together these used 5.4 vCPU-hours."]}}